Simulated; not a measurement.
{"formula": "Sc2TaCo5B2", "space_group": "P4/mbm", "property": "relaxed structure and formation energy", "method": {"name": "r²SCAN", "program": "dft", "known_error": "On magnetic metals in our tests, it missed measured formation enthalpies by 0.08 eV per atom and volumes by 2% on average. Its competing phases and elements may have used any of our builds. Put on one zero, their energies agreed within 0.13 meV per atom in nine of ten, but about one magnetic run in fifty ended in another state."}, "notes": ["A learned potential took the relaxation's first steps, and DFT finished it. No distortion of lower symmetry was looked for, except any that an order of spins or orbitals brings, so the crystal may be unstable against one.", "The values with spin–orbit coupling rest on a further run, with no atom moved and the spins started along c. All the others leave it out.", "The hull is built from a list of measured and predicted phases of these elements, in the same method. Most of those were relaxed by a learned potential and then loosely by DFT, which in a few left the potential's cell as it was.", "In our tests the cohesive energies of 22 transition metals missed by 0.4 eV per atom on average, and a compound carries its elements' errors in proportion.", "The states at the Fermi level are averaged over about 0.1 eV.", "A label such as Co1 counts that element's sites, in the structure's order.", "Our list of phases has no other structure of this formula, so none was compared.", "r²SCAN puts the magnetic metals Cr, Fe and Co too low in energy beside many of their compounds, so one that has been made can seem unstable, most of all where that element is among its competing phases. In our tests, the formation energies of CoSb, Co₂P, Zr₂Co, HfCo₂, FeGe, FeSi and Cr₃Si lay about 0.1 to 0.2 eV per atom above measured ones, but those of Pt's alloys with Cr or Fe (CrPt₃, FePt, FePt₃ and Fe₃Pt) lay about as far below.", "r²SCAN can give a metal moments that are too large, or that the real one lacks, and can choose the wrong order."], "caution": "Some of these results are doubtful; see the notes after them.", "structure": {"cell": {"a": 8.845, "c": 3.001}, "sites": [["Sc", "4g", 0.1757, 0.6757, 0], ["Ta", "2a", 0, 0, 0], ["Co", "2c", 0, 0.5, 0.5], ["Co", "8j", 0.0686, 0.2248, 0.5], ["B", "4g", 0.3819, 0.8819, 0]], "relaxed_in": "r²SCAN", "before_relaxation": {"source": "a calculated one from the Alexandria database", "space_group": "P4/mbm", "cell": {"a": 8.781, "c": 3.057}, "sites": [["Sc", "4g", 0.1745, 0.6745, 0], ["Ta", "2a", 0, 0, 0], ["Co", "2c", 0, 0.5, 0.5], ["Co", "8j", 0.07, 0.2242, 0.5], ["B", "4g", 0.3814, 0.8814, 0]]}}, "values": {"formation_energy_eV_per_atom": -0.424, "energy_above_hull_meV_per_atom": 27, "cohesive_energy_eV_per_atom": 5.63, "band_gap_eV": 0.0, "states_at_fermi_level_per_eV_per_atom": 0.3, "unenhanced_sommerfeld_coefficient_mJ_per_K2_per_mol_of_atoms": 0.71, "density_g_per_cm3": 8.31, "volume_Å3_per_atom": 11.74, "magnetic_order": "ferrimagnetic", "kind_of_order_is_decided_in_this_method": false, "net_moment_μB_per_formula_unit": 1.14, "formation_energy_with_spin_orbit_eV_per_atom": -0.427, "band_gap_with_spin_orbit_eV": 0.0, "states_at_fermi_level_with_spin_orbit_per_eV_per_atom": 0.31, "dimensions_of_bonding": 3, "is_polar": false, "nearest_neighbours_Å": {"Co–B": 2.09, "Ta–Co": 2.56, "Sc–B": 2.58}, "neighbours": {"Sc": "3 B (1 at 2.58 and 2 at 2.65 Å), 10 Co (2 at 2.66, 4 at 2.75 and 4 at 2.77 Å), 2 Sc at 3.00 Å and 2 Ta at 3.26 Å", "Ta": "8 Co at 2.56 Å, 2 Ta at 3.00 Å and 4 Sc at 3.26 Å", "Co1": "4 B at 2.11 Å, 4 Co at 2.51 Å and 4 Sc at 2.66 Å", "Co2": "2 B at 2.09 Å (92° apart), 2 Co at 2.51 and 2.58 Å, 2 Ta at 2.56 Å and 4 Sc (2 at 2.75 and 2 at 2.77 Å)", "B": "6 Co (4 at 2.09 and 2 at 2.11 Å) and 3 Sc (1 at 2.58 and 2 at 2.65 Å)"}, "lowest_mixture_of_other_formulas": [{"formula": "ScCo2", "space_group": "Fd-3m", "share_of_atoms": 0.48, "formation_energy_eV_per_atom": -0.275, "structure_is_from": "the Materials Project"}, {"formula": "TaCoB", "space_group": "P-62m", "share_of_atoms": 0.24, "formation_energy_eV_per_atom": -0.614, "structure_is_by_analogy": true}, {"formula": "Sc2TaB6", "space_group": "P6/mmm", "share_of_atoms": 0.18, "formation_energy_eV_per_atom": -0.957, "structure_is_from": "Alexandria"}, {"formula": "Co", "share_of_atoms": 0.1}], "energy_above_that_mixture_meV_per_atom": 27}, "notes_on_the_results": {"notes": ["The formation energy is relative to hcp Sc (ferromagnetic in r²SCAN, unlike the real metal; the moments lower that metal by about 40 meV per Sc atom), bcc Ta, ferromagnetic fcc Co (lower in r²SCAN than its usual form) and α-rhombohedral B.", "The relaxed crystal is itself among the listed phases, one from Alexandria.", "The magnetic order is undecided, since the lowest states are too close to rank with confidence.", "In its magnetic order, a distortion strains the crystal by up to 0.8% and shifts atoms by up to 0.03 Å, which is averaged out in the structure that is given."]}, "run_times": {"relaxation_and_ground_state": ["The learned potential PET-OMat, first guess at the structure, which DFT may not use (20 atoms): 12 s on 4 vCPUs (AMD EPYC).", "r²SCAN single point, 4 runs (20 atoms): from 21 s (144 k-points, light settings) to 73 s (40 k-points, spin-polarised) on 4 vCPUs (Intel Xeon), summing to 3.3 min.", "r²SCAN single point, 85 runs (spin-polarised): from 10 s to 2.9 min (both of those: 20 atoms, 144 k-points, light settings) on 16 vCPUs, summing to 58 min.", "r²SCAN relaxation, 12 runs (20 atoms): from 17 s (162 k-points, 6 steps) to 2.3 min (352 k-points, spin-polarised, 4 steps) on 16 vCPUs, summing to 13 min.", "r²SCAN single point, 4 runs (20 atoms, 144 k-points, spin-polarised, light settings): 97 s to 9.2 min each on 16 vCPUs (Intel Xeon), summing to 26 min.", "r²SCAN relaxation, 2 runs (40 atoms, 90 k-points, spin-polarised): 7.1 min (6 steps) and 7.1 min (8 steps) on 16 vCPUs (AMD EPYC).", "r²SCAN single point with band energies (20 atoms, 352 k-points, bands at 276 k-points, spin-polarised): 71 s on 16 vCPUs (AMD EPYC).", "r²SCAN single point with density of states (20 atoms, 108 k-points, 864-point k-mesh for the density of states, spin-polarised): 1.7 min on 16 vCPUs (Intel Xeon).", "r²SCAN+SOC single point with density of states (20 atoms, 108 k-points, 864-point k-mesh for the density of states): 3.4 min on 16 vCPUs (Intel Xeon).", "Together these used 32 vCPU-hours."]}}